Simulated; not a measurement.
{"formula": "NaCaGeO3(OH)", "space_group": "P2_1", "property": "Bader charges", "method": {"name": "r²SCAN, with Bader's analysis of the density", "program": "our DFT code", "known_error": "In our tests on over 100 crystals, our DFT code's and VASP's mean charges of an element differed by 0.01 e in the median, and by about 0.3 e at most, in perchlorates, where our DFT code's match a calculation with all the electrons."}, "notes": ["A Bader charge is not an oxidation state: in a salt it's usually smaller, and in an alloy it also counts how the atoms share the space.", "Our own script averages the atoms' charges, and gives any maximum of the density on a bond between two like atoms of a non-metal or metalloid to those atoms.", "The remaining notes are on the crystal's structure and ground state.", "The gap in r²SCAN is typically 20 to 30% too narrow, by our tests."], "structure": {"cell": {"a": 5.549, "b": 7.113, "c": 5.576, "beta": 115.76}, "sites": [["Na", "2a", 0.1312, 0, 0.2403], ["Ca", "2a", 0.4959, 0.7502, 0.0072], ["Ge", "2a", 0.1535, 0.5116, 0.3759], ["O", "2a", 0.1906, 0.0011, 0.8134], ["O", "2a", 0.2614, 0.5025, 0.7202], ["O", "2a", 0.2952, 0.3042, 0.2929], ["O", "2a", 0.2948, 0.7029, 0.2874], ["H", "2a", 0.4606, 0.266, 0.4625]], "relaxed_in": "r²SCAN", "starting_structure": "a calculated one from the Open Quantum Materials Database"}, "values": {"mean_charges_e": {"Na": 0.88, "Ca": 1.63, "Ge": 2.41, "O": -1.39, "H": 0.62}, "mean_basin_volumes_Å3": {"Na": 8.8, "Ca": 12.0, "Ge": 8.3, "O": 17.2, "H": 1.3}}, "ground_state": {"method": "r²SCAN", "program": "our DFT code", "energy_above_hull_meV_per_atom": 0, "magnetic_order": "none"}, "run_times": {"this_property": ["Our DFT code, r²SCAN single point with Bader charges (16 atoms, 192 k-points): 6 s on 16 vCPUs (AMD EPYC)."]}}